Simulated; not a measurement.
{"formula": "FeRhGe2", "space_group": "Pmc2_1", "property": "Bader charges", "method": {"name": "r²SCAN, with Bader's analysis of the density", "program": "our DFT code", "known_error": "In our tests on over 100 crystals, our DFT code's and VASP's mean charges of an element differed by 0.01 e in the median, and by about 0.3 e at most, in perchlorates, where our DFT code's match a calculation with all the electrons."}, "notes": ["Sites are numbered by element in the order of the structure's list, and are given only where an element's atoms differ by 0.05 e or more.", "A Bader charge is not an oxidation state: in a salt it's usually smaller, and in an alloy it also counts how the atoms share the space.", "Our own script averages the atoms' charges, and gives any maximum of the density on a bond between two like atoms of a non-metal or metalloid to those atoms.", "Electrons between the atoms, as in an electride, count as an atom's unless the density has a maximum there.", "The remaining notes are on the crystal's structure and ground state.", "r²SCAN puts the magnetic metals Cr, Fe and Co too low in energy beside many of their compounds, so one that has been made can seem unstable, most of all where that element is among its competing phases.", "r²SCAN can give a metal moments that are too large, or that the real one lacks, and can choose the wrong order."], "values": {"mean_charges_e": {"Fe": 0.32, "Rh": -0.47, "Ge": 0.08}, "charges_of_unlike_sites_e": {"Ge1": 0.19, "Ge2": -0.04}, "mean_basin_volumes_Å3": {"Fe": 12.1, "Rh": 16.6, "Ge": 15.3}}, "structure": {"cell": {"a": 3.378, "b": 6.278, "c": 5.589}, "sites": [["Fe", "2a", 0, 0.0475, 0], ["Rh", "2b", 0.5, 0.4369, 0.0108], ["Ge", "2a", 0, 0.3234, 0.319], ["Ge", "2b", 0.5, 0.1801, 0.6881]], "relaxed_in": "r²SCAN", "starting_structure": "a calculated one from the Open Quantum Materials Database"}, "ground_state": {"method": "r²SCAN", "program": "our DFT code", "energy_above_hull_meV_per_atom": 70, "magnetic_order": "antiferromagnetic"}, "run_times": {"this_property": ["Our DFT code, r²SCAN single point with Bader charges (16 atoms, 378 k-points, spin-polarised): 72 s on 16 vCPUs (AMD EPYC)."]}}